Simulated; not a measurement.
{"title": "A matched pair for the selective deposition of As-doped Si: AsH₃, with no inhibitor, on Cl-terminated SiGe and on SiO₂", "precursor": "AsH₃ [arsine]", "series": ["Selective deposition: AsH₃ [arsine], with no inhibitor, on two surfaces. The first is each member in turn, and the second is amorphous SiO₂ with 4.1 OH per nm²", "Selective deposition: each precursor, with no inhibitor, on two surfaces. The first is Si₀.₅Ge₀.₅(100)-(2×1), with one Cl on each dimer atom, and the second is amorphous SiO₂ with 4.1 OH per nm²"], "method": "Plane-wave PAW DFT, on periodic slabs. Learned potentials quenched any glass and proposed the poses and paths, and r²SCAN+rVV10 refined the lowest, so it gives the structures, bond lengths and charges. The other functionals' energies are single points on those structures, with hybrids only where the slab has a gap. A lower pose or path may exist, and only a few sorts of first reaction were searched.", "known_errors": "Such calculations failed our test of whether they predict a measured selectivity. A kinetic rule, which we fixed beforehand, turned their energies into a call of growth on one surface, on the other, or with no selectivity. It was right for 22 of 50 published cases (44%), where always saying “no selectivity” is right for 25. Of the 25 selective cases it got 6 and had 3 backwards, and it called 9 of the other 25 selective. Where all the functionals agreed it was right for 19 of 38. On 24 further cases it got 11, as does that same guess. This tests the slabs, the energies and that rule together, and says nothing of any one energy's accuracy. The simpler comparisons of rates that are given here weren't tested themselves, and neither they nor the methods' agreement should be read as a forecast of whether or where a film grows. Each surface is one small, ideal patch, which is taken to stay as it is. A rate is that of the most reactive site that was found, however scarce, so a face with few such sites can seem as reactive as one with many. Steps, grain boundaries, dirt, later reactions, the precursor's decomposition in the gas and the growth of nuclei are left out, so a ratio of first steps' rates isn't a film's selectivity. This method's transition states missed our check against measurements: r²SCAN+rVV10 put 18 of 19, mostly of small molecules on silicon and metals, lower against the gas than experiments do, and was off by 0.38 eV on average (76% of their mean size, or 3.7 decades in a rate at 250 °C), and rev-vdW-DF2 by 0.30 eV (59%). A second check judged r²SCAN+rVV10's mean errors by pass marks that we fixed beforehand. Its measurements are mostly of small molecules, and its desorptions mostly of weakly bound ones, near 200 K. The 55 free-energy barriers to desorption from metals were 22% off, mostly too high, which passes, but is no better than guessing one value for all (rev-vdW-DF2 was 30% off, mostly too low, and misses). Without Au and Ag r²SCAN+rVV10's error is 32%, which would miss. The 31 on bare oxides and graphite were 18% off, which passes (rev-vdW-DF2 was 29% off, and misses). The 20 prefactors of desorption were 1.5 decades off, mostly too high, which only just passes, but is no better than guessing one value for all. The 16 free-energy barriers to a first reaction on metals were 26% off, mostly too low, which misses (rev-vdW-DF2 was 26% off, mostly too low, and misses). The 14 free-energy barriers to a layer's decomposition on metals were 51% off, mostly too high, which misses, and is no better than guessing one value for all (rev-vdW-DF2 was 50% off, and misses). The worst was four times too high, in a perfect layer that left its fragments no free site, and 3 more layers gave no value. The 10 chances that a precursor reacts at a collision were 4.2 decades off, too high in 8, which misses, and is no better than guessing one value for all (rev-vdW-DF2 was 4.0 decades off, too high in 8, and misses). About half of those references are our estimates from the dose that saturates a face, whereas the calculation is for its best site. The 12 chances that H₂ or CH₄ reacts at a collision with a metal were 1.6 decades off, too high in 12, which passes (rev-vdW-DF2 was 1.0 decades off, too high in 10, and passes). The 43 full layers' densities were 27% off, which misses. On metals the outcome was right for 42 of 43 molecules that react on heating, and 18 of 27 that leave whole, which misses. Another 5 of its slowest cases hadn't ended. No rate was checked for a precursor of Mo, Ru or Hf, on a native oxide, or for any precursor on a layer. The SiO₂ slab isn't in its lowest form. The values here count from the slab as it was prepared, unless they say otherwise.", "definitions": "Energies are electronic ones, in eV, with no zero-point term. A binding energy, a top and a reaction energy count from the surface and the molecule apart, and are negative where they lie lower. A reaction's top is its highest saddle, or what stands in for one, and its products may lie higher still. Its barrier is that top above the whole molecule's bound state, as it's given. No barrier was searched between that state and the gas or a path's start, so the desorption barrier is taken as the binding's size. A reaction's values are those of the site where its path was followed, and its product may lie lower at another. A table of the fastest reaction's rates takes each method's own fastest at each temperature. A star marks what is bound to the surface, and ·H a molecule or ligand that has taken up a hydrogen.", "rates": {"about": "Rates are by transition-state theory, from each named method's energies on r²SCAN+rVV10's structures, with a value for each temperature. The spread is the range of the methods' logarithms. rev-vdW-DF2 and optB88-vdW are close kin, so their agreement shows little. Gases are ideal, with their translation, rigid rotation, symmetry number and spin. Calculated vibrations are r²SCAN+rVV10's harmonic ones, of the whole molecule and of the surface's light atoms that it engages. A small imaginary one counts as real, and any under 50 cm⁻¹ is raised to that. Estimated vibrations come from a rule of ours, which turns a gas's rigid motions into soft vibrations and is fitted to calculated ones, so their prefactors are only typical ones. On 919 calculated states, most of them outside that fit, it misses the free energy's thermal part by 12% on average (about 13-fold in a rate at 280 °C), and by far more with bulky ligands, so it's shifted to match a like calculated state where there is one. Every site is taken to cover 0.2 nm², to match the calculated one, to ignore its neighbours and to trap each molecule that strikes it while it's empty. Desorption follows from that by detailed balance. “At once” marks a constant over kT/h, about 10¹³ s⁻¹, where this theory fails and no spread is given. A reaction's rate is how fast an unreacted site is converted for good, if that were its only reaction. A product can fall back until its by-product leaves, or until a further step uses it up, which is assumed to take a second. Only the time that a site spends unreacted is counted, so a rate can exceed that step's. The rate includes the wait for a molecule, so it can't exceed the collisions, and methods that all reach that limit may still differ on the barrier. Tunnelling, other conformers and a weakly bound molecule's free gliding are left out, so the spread isn't the whole error. These are single steps on an ideal face, and not rates of growth.", "celsius": [400, 500, 600], "pressures_Pa": {"precursor": 10}}, "surfaces": {"Cl-terminated SiGe": {"is": "Si₀.₅Ge₀.₅(100)-(2×1), with one Cl on each dimer atom", "note": "The alloy is one random arrangement, with each layer half Ge and every dimer Si–Ge, whereas Ge gathers at a real face.", "slab's_band_edges_from_the_vacuum_eV": {"r²SCAN+rVV10": {"highest_filled": -6.31, "lowest_empty": -4.83}, "HSE06-D3(BJ)": {"highest_filled": -6.61, "lowest_empty": -4.71}}}, "SiO₂": {"is": "amorphous SiO₂ with 4.1 OH per nm²", "note": "This is one patch of 1.5 nm² of one glass, whose sites differ from each other and from other patches'. It has strained small rings, and hollows about 5 Å deep.", "slab's_band_edges_from_the_vacuum_eV": {"r²SCAN+rVV10": {"highest_filled": -8.15, "lowest_empty": -1.93}, "HSE06-D3(BJ)": {"highest_filled": -9.09, "lowest_empty": -1.75}}}}, "precursor_on_the_clean_surfaces": {"Cl-terminated SiGe": {"cell": "1.22 nm², 80 atoms before the gas, 2×2 k-points and 510 eV", "whole_molecule": {"held_by": "no bond or hydrogen bond, going by distances", "shortest_distances_Å": {"its As to the face's Cl": 3.63}, "binding_energy_eV": {"r²SCAN+rVV10": -0.16, "rev-vdW-DF2": -0.14, "optB88-vdW": -0.2, "HSE06-D3(BJ)": -0.21, "ωB97M-V": -0.17, "spread": "0.07 eV (44%)"}, "vibrations": "calculated", "desorption": {"log10_rate_constant_per_second": {"r²SCAN+rVV10": ["at once", "at once", "at once"], "rev-vdW-DF2": ["at once", "at once", "at once"], "optB88-vdW": [13.1, 13.1, 13.1], "HSE06-D3(BJ)": [13.0, 13.1, 13.1], "ωB97M-V": ["at once", "at once", "at once"]}}}, "fastest_reaction_by_r²SCAN+rVV10_at_500_C": {"equation": "Cl* + AsH₃ → AsH₂* + HCl", "sort": "condensation of its As–H with the face's Cl", "lengths_at_its_top_Å": {"Cl–Si, parting": 3.62, "H–As, parting": 1.6, "H–Cl, forming": 1.79, "As–Si, forming": 2.37}, "barrier_eV": {"r²SCAN+rVV10": 1.0, "rev-vdW-DF2": 0.99, "optB88-vdW": 1.06, "HSE06-D3(BJ)": 0.89, "ωB97M-V": 1.14, "spread": "0.25 eV (25%)"}, "top_eV": {"r²SCAN+rVV10": 0.84, "rev-vdW-DF2": 0.85, "optB88-vdW": 0.85, "HSE06-D3(BJ)": 0.69, "ωB97M-V": 0.96, "spread": "0.27 eV (32%)"}, "reaction_energy_with_the_by_product_in_the_gas_eV": {"r²SCAN+rVV10": 0.27, "rev-vdW-DF2": 0.24, "optB88-vdW": 0.25, "HSE06-D3(BJ)": 0.12, "ωB97M-V": 0.24, "spread": "0.15 eV (56%)"}, "desorption_barrier_of_the_by_product_eV": "The products lie under 0.1 eV higher apart than where the path ended, which may be a strained state.", "vibrations": "calculated", "log10_prefactor_per_second_at_500_C": 10.9}, "log10_rate_of_the_fastest_reaction_per_site_per_second": {"r²SCAN+rVV10": [-5.3, -4.4, -3.7], "rev-vdW-DF2": [-5.4, -4.5, -3.7], "optB88-vdW": [-5.4, -4.5, -3.8], "HSE06-D3(BJ)": [-4.1, -3.4, -2.8], "ωB97M-V": [-6.2, -5.2, -4.4], "spread": [2.1, 1.8, 1.6]}, "other_reactions": [{"equation": "AsH₃ → AsH₂* + H*", "r²SCAN+rVV10": {"top_eV": 1.44, "reaction_energy_eV": 0.23}, "notes_on_the_results": {"doubts": ["At 500 °C its product mostly falls back."]}}]}, "SiO₂": {"cell": "1.45 nm², 101 atoms before the gas, 1×1 k-points and 540 eV", "whole_molecule": {"held_by": "1 hydrogen bond between its As and the face's H", "shortest_distances_Å": {"its As to the face's H": 2.42}, "bader_charge_of_the_bound_molecule_e": 0.06, "binding_energy_eV": {"r²SCAN+rVV10": -0.42, "rev-vdW-DF2": -0.4, "optB88-vdW": -0.5, "HSE06-D3(BJ)": -0.53, "ωB97M-V": -0.43, "spread": "0.13 eV (31%)"}, "vibrations": "calculated", "desorption": {"log10_prefactor_per_second_at_500_C": 14.2, "log10_rate_constant_per_second": {"r²SCAN+rVV10": [12.3, 12.6, 12.7], "rev-vdW-DF2": [12.5, 12.7, 12.9], "optB88-vdW": [11.8, 12.1, 12.3], "HSE06-D3(BJ)": [11.5, 11.8, 12.1], "ωB97M-V": [12.3, 12.6, 12.7], "spread": [1.0, 0.9, 0.8]}}}, "fastest_reaction_by_r²SCAN+rVV10_at_500_C": {"equation": "O–H* + AsH₃ → O–AsH₂* + H₂", "sort": "exchange of its H with the face's O–H", "lengths_at_its_top_Å": {"O–H, parting": 1.68, "As–H, parting": 1.89, "H–H, forming": 0.82, "As–O, forming": 2.27}, "barrier_eV": {"r²SCAN+rVV10": 2.7, "rev-vdW-DF2": 2.47, "optB88-vdW": 2.46, "HSE06-D3(BJ)": 2.79, "ωB97M-V": 2.77, "spread": "0.33 eV (12%)"}, "top_eV": {"r²SCAN+rVV10": 2.28, "rev-vdW-DF2": 2.07, "optB88-vdW": 1.96, "HSE06-D3(BJ)": 2.26, "ωB97M-V": 2.34, "spread": "0.38 eV (17%)"}, "reaction_energy_with_the_by_product_in_the_gas_eV": {"r²SCAN+rVV10": 0.31, "rev-vdW-DF2": 0.24, "optB88-vdW": 0.11, "HSE06-D3(BJ)": 0.31, "ωB97M-V": 0.28, "spread": "0.20 eV (65%)"}, "desorption_barrier_of_the_by_product_eV": {"r²SCAN+rVV10": 0.09, "rev-vdW-DF2": 0.08, "optB88-vdW": 0.1, "HSE06-D3(BJ)": 0.11, "ωB97M-V": 0.09, "spread": "0.03 eV"}, "vibrations": "calculated and estimated", "log10_prefactor_per_second_at_500_C": 12.1}, "log10_rate_of_the_fastest_reaction_per_site_per_second": {"r²SCAN+rVV10": [-16.2, -13.8, -12.0], "rev-vdW-DF2": [-14.6, -12.5, -10.8], "optB88-vdW": [-13.8, -11.8, -10.2], "HSE06-D3(BJ)": [-16.0, -13.7, -11.9], "ωB97M-V": [-16.7, -14.3, -12.4], "spread": [2.9, 2.5, 2.2]}, "other_reactions": [{"equation": "AsH₃ → AsH₂* + H*, with the H going to the face's O, opening one of the face's Si–O bonds", "r²SCAN+rVV10": {"top_eV": 1.81, "reaction_energy_eV": 0.62}, "notes_on_the_results": {"doubts": ["At 500 °C its product mostly falls back."]}}]}}, "comparison": {"about": "These are calculated steps on ideal slabs, and no forecast of whether or where a film grows, even where the methods agree. A rule that we built on such steps called 22 of 50 published cases of selective deposition rightly (44%), where always saying “no selectivity” gets 25. What follows comes from the same states as the rates above. The precursor's uptake is how often an empty site gains it for at least a second. Where the bound molecule stays that long, every collision is assumed to count, less any that a calculated saddle before that state turns back. Otherwise it's the collisions times the chance of its likeliest reaction that leaves its central atom there. It has a range where a product can fall back or carry that atom off, or where the whole molecule, if it ignored its neighbours, would fill most sites but leaves within a second, as the further step that uses that state up takes a second or no time. Where r²SCAN+rVV10 has a by-product leave within that second, its calculated exit is the further step, and gives no range.", "log10_of_the_precursor's_uptake_on_Cl-terminated SiGe_over_that_on_SiO₂": {"r²SCAN+rVV10": ["6.9 to 10.8", "6.0 to 9.4", "5.3 to 8.3"], "rev-vdW-DF2": ["6.5 to 9.2", "5.6 to 8.0", "4.9 to 7.0"], "optB88-vdW": ["6.5 to 8.4", "5.6 to 7.3", "4.9 to 6.4"], "HSE06-D3(BJ)": ["7.3 to 11.9", "6.3 to 10.3", "5.6 to 9.1"], "ωB97M-V": ["7.1 to 10.4", "6.2 to 9.0", "5.4 to 8.0"], "spread": [3.5, 3.0, 2.7]}, "at_500_C": "By r²SCAN+rVV10, on Cl-terminated SiGe the precursor is taken up by reacting (Cl* + AsH₃ → AsH₂* + HCl), at about 10^-4 s⁻¹. On SiO₂ the precursor is taken up by reacting (O–H* + AsH₃ → O–AsH₂* + H₂), at under 10^-10 s⁻¹. Its calculated uptake is at least tenfold faster on Cl-terminated SiGe by all 5 methods. It's under 10^-4 s⁻¹ on both by r²SCAN+rVV10, rev-vdW-DF2, optB88-vdW and ωB97M-V."}, "run_times": {"about": "Measured hours of all the calculations that this pair draws on, most of which other records share. A card is a GPU.", "programs": ["dft", "dft", "PET-MAD-S 1.6.0", "simple-dftd3 1.7"], "r²SCAN+rVV10": {"core_hours": 101.06}, "rev-vdW-DF2": {"core_hours": 8.03}, "optB88-vdW": {"core_hours": 7.66}, "HSE06-D3(BJ)": {"core_hours": 50.99}, "ωB97M-V": {"core_hours": 228.59, "card_hours": 0.01}, "searches, and other runs": {"core_hours": 91.08, "card_hours": 0.1}}}